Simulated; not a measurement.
{"formula": "MgPd3Al9", "space_group": "C2/m", "property": "orbital make-up of the electronic states", "method": {"name": "r²SCAN, with Löwdin's projections of the states", "program": "our DFT code", "known_error": "In our tests on 61 crystals, our DFT code and VASP agreed within 0.05 eV on a centre and 1 point on a share nine times in ten, but another choice of orbitals often changes a share by 10 to 60% of itself, and typically moves a centre by 0.1 eV, or by 0.3 for an early metal's d and 0.7 for a metal's p."}, "notes": ["Our DFT code projects the states on free atoms' orbitals, made orthogonal by Löwdin's method, and our own script averages over energy, so counts and shares are approximate.", "A shell's centre is the mean energy of the middle 80% of its filled states, over all its element's atoms, and its marks are the means around their 10% and 90% points. Its count includes its share of the bonds, so a formally empty shell has one too.", "Energies are from the Fermi level, and states are counted down to −12 eV, or −17 for Al 3p. A shell may have gaps between its marks, so its centre is a mean and needn't be a level. Weight in a distant band can pull a mark far out, and the centre too.", "Densities of states are of both spins, and are converged to about 5%, except beside narrow peaks and in dips. Those at the Fermi level are averaged over about 0.1 eV, so beside a steep edge they take in its tail.", "The rest of the states lies in shells that aren't named, such as most elements' outer s, or in no orbital, as between the atoms. Most metals' empty p shells aren't projected on, so their neighbours' counts and shares take in part of that weight."], "structure": {"cell": {"a": 5.283, "b": 12.541, "c": 6.798, "beta": 112.04}, "sites": [["Mg", "2a", 0, 0, 0], ["Pd", "2d", 0, 0.5, 0.5], ["Pd", "4e", 0.25, 0.25, 0], ["Al", "2c", 0, 0, 0.5], ["Al", "8j", 0.1044, 0.3898, 0.2146], ["Al", "8j", 0.1709, 0.1764, 0.3434]], "relaxed_in": "r²SCAN", "starting_structure": "a calculated one from the Alexandria database"}, "values": {"filled_shells": {"Pd 4d": {"electrons_per_atom": 9.3, "centre_eV": -4.56, "lower_mark_eV": -6.3, "upper_mark_eV": -2.5}, "Al 3p": {"electrons_per_atom": 2.3, "centre_eV": -4.26, "lower_mark_eV": -8.4, "upper_mark_eV": -0.9}}, "states_at_the_fermi_level_per_eV_per_atom": 0.25, "mean_states_per_eV_per_atom_in_ranges_from_the_fermi_level": {"−1.5 to 0 eV": 0.3, "−0.3 to 0 eV": 0.26, "0 to 0.3 eV": 0.21, "0 to 1.5 eV": 0.31}, "shares_at_the_fermi_level_percent": {"Al 3p": 54, "Pd 4d": 12, "the rest": 34}, "states_at_the_fermi_level_per_eV_per_atom_of_its_element": {"Pd 4d": 0.13, "Al 3p": 0.19}}, "ground_state": {"method": "r²SCAN", "program": "our DFT code", "energy_above_hull_meV_per_atom": 67, "magnetic_order": "none"}, "notes_on_the_results": {"notes": ["Within 1.5 eV of the Fermi level the density of states, per eV and atom and averaged over about 0.1 eV, is highest (0.43) at +1.40 eV. Within 1.5 eV of the Fermi level it is lowest (0.19) at +0.25 eV."]}, "run_times": {"this_property": ["Our DFT code, r²SCAN single point with density of states (13 atoms, 384 k-points, 2,475-point k-mesh for the density of states): 52 s on 16 vCPUs (AMD EPYC)."]}}